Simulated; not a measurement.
{"what": "The passage of one Co atom through monolayer 1H-WSe₂ with no defect, at 4% biaxial tension.", "series": ["Metals through monolayer 1H-WSe₂ with no defect, at 4% biaxial tension (the metal changes)", "Co through monolayer 1H-WSe₂ with no defect, under biaxial tension (the strain changes)"], "method": "Plane-wave PAW DFT in our DFT code, with a smooth cutoff about 510 eV, Gaussian smearing of 0.01 eV, a dipole correction and a search for lower electronic states at each minimum and top. Structures, and every value that names no other method, are from r²SCAN+rVV10 on Γ alone, at its own lattice constant. The values of HSE06+rVV10, rev-vdW-DF2, RPBE are single points at those structures, and not their own minima or saddles. HSE06's rVV10 has our DFT code's own fitted damping. RPBE has no dispersion. Each value under energies includes the change that r²SCAN+rVV10 gave on a Γ-centred 3×3 k-mesh. The periodic cell is neutral, with one guest, and the sheet free-standing, with no substrate, metal film or field. Energies are static, with no zero-point or thermal terms, and with collinear spin and no spin–orbit coupling.", "search": "The learned potential PET-MAD-S 1.6 proposed the structures: it dropped the atom on up to ten spots of each face (or of one, where they're alike) and put it at 16 random places in the sheet, all within 2.6 Å of the cell's middle, and relaxed 11 ways through, of which 1 had its minima relaxed in DFT. The minima and tops given here were then relaxed in r²SCAN+rVV10, with every atom free and the cell fixed, the tops by a climbing elastic band. The atom was also dropped on any of the usual sites that those lacked in r²SCAN+rVV10 itself. The path is the lowest over all those hops, which may be joined through copies by symmetry. Hops that looked far lower than the highest weren't climbed. No path was tried on which the atom stays behind in place of one of the sheet's, so a lower route may exist.", "lab_check": "The barriers are unchecked, as we found no measured one for a metal's passage through a known opening. Against related measurements, mostly on supported sheets or bulk crystals, r²SCAN+rVV10 missed two of our marks. Taking a top under the free atom's energy plus 0.3 eV as passable, it gave 4 of 5 reported outcomes (3 of them inferred with DFT's help), but not the only one that was blocked, Au at bilayer silica. For K on graphene it gave a binding 46% (0.46 eV) stronger, and a height just over 7% lower, than those on graphite, against marks of 25% and 7%. It met our marks on 6 bond lengths in graphene's holes (1.2% off on average; 4 are EXAFS fits of N-doped carbon powders) and on adatoms' sites and magnetism (5 of 6 right, but not Co's site).", "known_errors": "The search can miss a lower path or minimum. A second one, with other random starts and twice the effort, moved 5 of 58 random cases' barriers by over 0.1 eV: one down by 0.4 eV (53%), and four up by 8 to 14%. Another learned potential led DFT to a barrier over 0.1 eV lower in 2 of 27 (by 4 to 5%), and to such a deeper minimum in 1 of 28 (by 7% of its binding). Cells about twice as large moved 10 barriers by 0.05 eV on average (1.5% of their mean, but 45% of the smallest), and their binding energies by up to 7%, though the cases that depend most on the k-mesh weren't among them. In 4 cases VASP, on the same structures, differed by up to 0.02 eV in the barrier (at most 8%) and up to 0.13 eV in the binding energy (29% of that one).", "definitions": "A minimum counts if the guest has pulled none of the sheet's atoms from its place, or else only where no other was found. A landing is the lowest such one that an atom dropped from that side relaxed into, which can lie within the sheet, or at which the proposed paths stopped at over 2.2 Å from the middle on that side, if the way from there has the same top. A barrier is the path's top over that landing, so it leaves out the energy to get away again afterwards. The binding energy is the free atom's and the empty sheet's, less that of the deepest minimum that counts, which needn't lie on the path. A height is over the sheet's middle plane, as that lies about the atom. The solid metal is hcp Co.", "empty_sheet": {"cell": "W27Se54", "unstrained_lattice_constant_A": 3.299, "faces_are_alike": true, "widest_straight_channel_radius_to_the_nuclei_A": 1.98, "cell_moment_muB": {"r²SCAN+rVV10": 0.0, "HSE06+rVV10": 0.0, "rev-vdW-DF2": 0.0, "RPBE": 0.0}, "highest_filled_and_lowest_empty_level_from_the_upper_vacuum_eV": {"r²SCAN+rVV10": [-5.41, -4.29], "HSE06+rVV10": [-5.66, -4.18]}}, "free_atom_moment_muB": {"r²SCAN+rVV10": 3.0, "HSE06+rVV10": 3.0, "rev-vdW-DF2": 3.0, "RPBE": 3.0}, "outcome": "A trap lies on the path, out of which the atom has to climb about 1.1 eV in r²SCAN+rVV10, more than the barrier from above.", "energies": {"barrier_from_above_eV": {"r²SCAN+rVV10": 0.36, "HSE06+rVV10": 0.64, "rev-vdW-DF2": 0.32, "RPBE": 0.42}, "binding_energy_eV": {"r²SCAN+rVV10": 2.69, "HSE06+rVV10": 1.77, "rev-vdW-DF2": 3.01, "RPBE": 1.99}, "top_over_the_free_atom_eV": {"r²SCAN+rVV10": -1.58, "HSE06+rVV10": -0.55, "rev-vdW-DF2": -1.95, "RPBE": -1.09}, "top_over_the_deepest_minimum_eV": {"r²SCAN+rVV10": 1.11, "HSE06+rVV10": 1.22, "rev-vdW-DF2": 1.06, "RPBE": 0.9}, "deepest_minimum_over_the_solid_metal_eV": {"r²SCAN+rVV10": 2.2}, "top_over_the_solid_metal_eV": {"r²SCAN+rVV10": 3.31}}, "agreement": {"barrier_from_above": "The 4 functionals span 0.32 eV (89% of r²SCAN+rVV10's value), and agree on the sign.", "binding_energy": "The 4 functionals span 1.24 eV (46% of r²SCAN+rVV10's value), and agree on the sign.", "top_over_the_free_atom": "The 4 functionals span 1.40 eV (89% of r²SCAN+rVV10's value), and agree on the sign."}, "landing_from_above": {"height_A": 2.49, "nearest_neighbours_A": {"Se": [2.25, 2.25, 2.29], "W": [2.5]}, "guest_hirshfeld_moment_muB": 1.25, "guest_bader_charge_e": 0.36, "largest_move_of_a_sheet_atom_A": 0.15, "cell_moment_muB": {"r²SCAN+rVV10": 1.0, "HSE06+rVV10": 3.0, "rev-vdW-DF2": 1.0, "RPBE": 1.0}, "highest_filled_and_lowest_empty_level_from_the_upper_vacuum_eV": {"r²SCAN+rVV10": [-4.56, -4.15], "HSE06+rVV10": [-4.26, -3.98]}}, "deepest_minimum": {"height_A": 0.64, "nearest_neighbours_A": {"W": [2.34, 2.34, 2.34], "Se": [2.35, 2.35, 2.35]}, "guest_hirshfeld_moment_muB": 0.96, "guest_bader_charge_e": 0.11, "largest_move_of_a_sheet_atom_A": 0.29, "cell_moment_muB": {"r²SCAN+rVV10": 1.0, "HSE06+rVV10": 1.0, "rev-vdW-DF2": 1.0, "RPBE": 1.0}, "highest_filled_and_lowest_empty_level_from_the_upper_vacuum_eV": {"r²SCAN+rVV10": [-5.34, -4.49], "HSE06+rVV10": [-5.55, -4.18]}}, "top_of_the_path": {"height_A": 1.9, "nearest_neighbours_A": {"W": [2.19], "Se": [2.21, 2.26, 2.52]}, "guest_hirshfeld_moment_muB": 1.17, "guest_bader_charge_e": 0.27, "sheet_bonds_opened": ["Se–W from 2.56 to 3.39 Å"], "largest_move_of_a_sheet_atom_A": 0.6, "cell_moment_muB": {"r²SCAN+rVV10": 1.0, "HSE06+rVV10": 1.0, "rev-vdW-DF2": 1.0, "RPBE": 1.0}, "highest_filled_and_lowest_empty_level_from_the_upper_vacuum_eV": {"r²SCAN+rVV10": [-5.16, -4.23], "HSE06+rVV10": [-5.46, -4.1]}, "energy_of_bending_the_sheet_alone_eV": 2.27}, "path": {"about": "From above to below, in r²SCAN+rVV10, without the finer mesh. Energies count from the landing from above, and the images' include the smearing's entropy.", "steps": [{"minimum_eV": 0.0, "height_A": 2.49, "nearest_neighbours_A": {"Se": [2.25, 2.25, 2.29], "W": [2.5]}}, {"hop": "climbed", "top_eV": 0.33, "images_height_A": [2.49, 2.2, 1.9, 1.44, 1.04, 0.64], "images_eV": [0.0, 0.23, 0.33, 0.12, -0.56, -0.77], "images_cell_moment_muB": [1.0, 1.0, 1.0, 1.0, 1.0, 1.0]}, {"minimum_eV": -0.77, "height_A": 0.64, "nearest_neighbours_A": {"W": [2.34, 2.34, 2.34], "Se": [2.35, 2.35, 2.35]}}, {"hop": "climbed", "top_eV": -0.32, "images_height_A": [0.64, 0.45, 0.0, -0.44, -0.64], "images_eV": [-0.77, -0.68, -0.32, -0.68, -0.77], "images_cell_moment_muB": [1.0, 1.0, 1.0, 1.0, 1.0]}, {"minimum_eV": -0.77, "height_A": -0.64, "nearest_neighbours_A": {"W": [2.34, 2.34, 2.34], "Se": [2.35, 2.35, 2.35]}}, {"hop": "a copy of another by symmetry", "top_eV": 0.33, "images_height_A": [-0.64, -1.04, -1.44, -1.9, -2.2, -2.49], "images_eV": [-0.77, -0.56, 0.12, 0.33, 0.23, 0.0], "images_cell_moment_muB": [1.0, 1.0, 1.0, 1.0, 1.0, 1.0]}, {"minimum_eV": 0.0, "height_A": -2.49, "nearest_neighbours_A": {"Se": [2.25, 2.25, 2.29], "W": [2.5]}}]}, "structures": {"about": "Cartesian positions in Å, from r²SCAN+rVV10, of the guest and of 24 of the sheet's atoms about its way.", "cell": [[15.44, 8.914, 0.0], [-15.44, 8.914, 0.0], [0.0, 0.0, 17.0]], "empty": ["W 3.43 1.98 0.00", "W 0.00 1.98 0.00", "Se 1.72 0.99 1.62", "Se 1.72 0.99 -1.62", "Se 0.00 3.96 1.62", "Se 0.00 3.96 -1.62", "W -3.43 -3.96 0.00", "Se -1.72 -4.95 1.62", "Se -1.72 -4.95 -1.62", "W 0.00 -3.96 0.00", "W -1.72 -0.99 0.00", "Se 0.00 -1.98 1.62", "Se 0.00 -1.98 -1.62", "W 1.72 -0.99 0.00", "Se 3.43 -1.98 1.62", "Se 3.43 -1.98 -1.62", "W -5.15 -0.99 0.00", "Se -3.43 -1.98 1.62", "Se -3.43 -1.98 -1.62", "Se -5.15 0.99 1.62", "Se -5.15 0.99 -1.62", "W -3.43 1.98 0.00", "Se -1.72 0.99 1.62", "Se -1.72 0.99 -1.62"], "landing_from_above": ["Co -1.74 -0.97 2.54", "W 3.44 1.99 0.00", "W 0.03 2.00 0.01", "Se 1.74 1.01 1.64", "Se 1.72 0.99 -1.62", "Se 0.01 3.99 1.62", "Se 0.01 3.96 -1.63", "W -3.43 -4.00 0.01", "Se -1.72 -4.98 1.64", "Se -1.72 -4.96 -1.62", "W -0.01 -4.00 0.01", "W -1.76 -0.96 0.04", "Se 0.09 -2.04 1.70", "Se -0.03 -1.97 -1.56", "W 1.74 -0.96 0.01", "Se 3.45 -1.98 1.62", "Se 3.43 -1.98 -1.62", "W -5.16 -0.98 0.01", "Se -3.53 -2.06 1.70", "Se -3.43 -1.99 -1.59", "Se -5.16 1.00 1.63", "Se -5.14 0.99 -1.62", "W -3.45 1.99 0.01", "Se -1.70 1.11 1.70", "Se -1.71 0.99 -1.59"], "deepest_minimum": ["Co 0.00 0.00 0.75", "W 3.48 2.01 0.02", "W 0.00 2.25 0.10", "Se 1.84 1.06 1.74", "Se 1.71 0.99 -1.47", "Se 0.00 4.15 1.71", "Se 0.00 4.05 -1.67", "W -3.47 -3.98 0.00", "Se -1.74 -4.99 1.62", "Se -1.72 -4.95 -1.63", "W 0.00 -4.02 0.02", "W -1.95 -1.12 0.10", "Se 0.00 -2.13 1.74", "Se 0.00 -1.97 -1.47", "W 1.95 -1.12 0.10", "Se 3.59 -2.07 1.71", "Se 3.50 -2.02 -1.67", "W -5.18 -1.02 0.00", "Se -3.59 -2.07 1.70", "Se -3.50 -2.02 -1.67", "Se -5.19 0.98 1.62", "Se -5.14 0.99 -1.63", "W -3.48 2.01 0.02", "Se -1.84 1.06 1.74", "Se -1.71 0.99 -1.47"], "top_of_the_path": ["Co -1.29 -0.86 1.96", "W 3.43 1.98 0.04", "W 0.02 2.03 0.09", "Se 1.74 1.01 1.70", "Se 1.70 0.96 -1.53", "Se 0.01 4.05 1.64", "Se 0.01 3.96 -1.60", "W -3.44 -3.98 -0.01", "Se -1.73 -4.97 1.64", "Se -1.68 -4.94 -1.60", "W 0.04 -4.03 0.08", "W -1.93 -0.98 -0.13", "Se 0.40 -2.28 1.95", "Se -0.01 -1.98 -1.46", "W 1.78 -1.00 0.13", "Se 3.55 -2.01 1.67", "Se 3.42 -1.97 -1.57", "W -5.19 -0.99 -0.04", "Se -3.51 -2.01 1.61", "Se -3.57 -2.06 -1.73", "Se -5.17 0.99 1.59", "Se -5.15 1.00 -1.65", "W -3.47 2.03 0.00", "Se -1.77 1.35 1.81", "Se -1.71 1.06 -1.59"]}, "run_times": ["relaxation with r²SCAN+rVV10 in our DFT code (3 atoms): 8 s on 8 vCPUs (AMD EPYC).", "starting structures, relaxed by the learned potential PET-MAD-S 1.6 (81 atoms): 47 s on 4 vCPUs (AMD EPYC).", "r²SCAN+rVV10 relaxations in our DFT code, with searches for lower electronic states, 7 runs (81 to 82 atoms): 143 to 1,181 s each on 16 vCPUs (AMD EPYC, Intel Xeon).", "a search for resting places and paths, by the learned potential PET-MAD-S 1.6 (82 atoms): 531 s on 8 vCPUs (AMD EPYC).", "r²SCAN+rVV10 climbing elastic band in our DFT code, with a search for lower electronic states at its top, 2 runs (82 atoms): 2,663 to 3,716 s each on 16 vCPUs (AMD EPYC, Intel Xeon).", "single points in our DFT code, with searches for lower electronic states, by r²SCAN+rVV10, rev-vdW-DF2, RPBE, 5 runs (1 to 82 atoms): 174 to 1,563 s each on 16 vCPUs (AMD EPYC).", "HSE06+rVV10 single point in our DFT code, started from r²SCAN+rVV10's, with searches for lower electronic states, 5 runs (1 to 82 atoms): 36 to 106 s each on one H200.", "single points in our DFT code, with searches for lower electronic states, by r²SCAN+rVV10 (81 atoms): 245 s on 16 vCPUs (AMD EPYC).", "r²SCAN+rVV10 relaxation of the solid metal in our DFT code (2 atoms): 12 s on 8 vCPUs (AMD EPYC)."]}